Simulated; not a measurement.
{"formula": "NbIr3Al2", "space_group": "P4/mmm", "property": "orbital make-up of the electronic states", "method": {"name": "r²SCAN, with Löwdin's projections of the states", "program": "our DFT code", "known_error": "In our tests on 61 crystals, our DFT code and VASP agreed within 0.05 eV on a centre and 1 point on a share nine times in ten, but another choice of orbitals often changes a share by 10 to 60% of itself, and typically moves a centre by 0.1 eV, or by 0.3 for an early metal's d and 0.7 for a metal's p."}, "notes": ["Our DFT code projects the states on free atoms' orbitals, made orthogonal by Löwdin's method, and our own script averages over energy, so counts and shares are approximate.", "A shell's centre is the mean energy of the middle 80% of its filled states, over all its element's atoms, and its marks are the means around their 10% and 90% points. Its count includes its share of the bonds, so a formally empty shell has one too.", "Energies are from the Fermi level, and states are counted down to −12 eV, or −17 for Nb 4d and Al 3p. A shell may have gaps between its marks, so its centre is a mean and needn't be a level. Weight in a distant band can pull a mark far out, and the centre too.", "Densities of states are of both spins, and are converged to about 5%, except beside narrow peaks and in dips. Those at the Fermi level are averaged over about 0.1 eV, so beside a steep edge they take in its tail.", "The rest of the states lies in shells that aren't named, such as most elements' outer s, or in no orbital, as between the atoms. Most metals' empty p shells aren't projected on, so their neighbours' counts and shares take in part of that weight.", "These states are calculated without spin–orbit coupling, which would split Ir 5d."], "structure": {"cell": {"a": 2.915, "c": 10.039}, "sites": [["Nb", "1a", 0, 0, 0], ["Ir", "1d", 0.5, 0.5, 0.5], ["Ir", "2h", 0.5, 0.5, 0.1918], ["Al", "2g", 0, 0, 0.3441]], "relaxed_in": "r²SCAN", "starting_structure": "a calculated one from the Alexandria database"}, "values": {"filled_shells": {"Nb 4d": {"electrons_per_atom": 4.1, "centre_eV": -2.67, "lower_mark_eV": -5.3, "upper_mark_eV": -0.4}, "Ir 5d": {"electrons_per_atom": 8.1, "centre_eV": -3.35, "lower_mark_eV": -5.8, "upper_mark_eV": -1.3}, "Al 3p": {"electrons_per_atom": 2.2, "centre_eV": -4.91, "lower_mark_eV": -8.6, "upper_mark_eV": -1.4}}, "states_at_the_fermi_level_per_eV_per_atom": 0.28, "mean_states_per_eV_per_atom_in_ranges_from_the_fermi_level": {"−1.5 to 0 eV": 0.58, "−0.3 to 0 eV": 0.32, "0 to 0.3 eV": 0.24, "0 to 1.5 eV": 0.32}, "shares_at_the_fermi_level_percent": {"Nb 4d": 41, "Ir 5d": 40, "Al 3p": 10, "the rest": 9}, "states_at_the_fermi_level_per_eV_per_atom_of_its_element": {"Nb 4d": 0.69, "Ir 5d": 0.23, "Al 3p": 0.082}}, "ground_state": {"method": "r²SCAN", "program": "our DFT code", "energy_above_hull_meV_per_atom": 0, "magnetic_order": "none"}, "notes_on_the_results": {"notes": ["Within 1.5 eV of the Fermi level the density of states, per eV and atom and averaged over about 0.1 eV, is highest (0.90) at −1.45 eV. Within 1.5 eV of the Fermi level it is lowest (0.16) at +0.85 eV."]}, "run_times": {"this_property": ["Our DFT code, r²SCAN single point with density of states (6 atoms, 576 k-points, 3,388-point k-mesh for the density of states): 29 s on 4 vCPUs (AMD EPYC)."]}}